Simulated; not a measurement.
{"formula": "Mn2CuZn9", "space_group": "P-1", "property": "plasma frequency and Fermi velocity", "method": {"name": "r²SCAN", "program": "The DFT code and BoltzTraP2 26.3.1", "known_error": "In our tests on 28 metals, its plasma frequencies missed the measured ones by 13% in the median and were mostly too high, most of all in the magnets Fe and FeSn, at 1.7 and 2.6 times the measured."}, "notes": ["BoltzTraP2 interpolated the bands from 7673 irreducible k-points. The sums over the Fermi surface are at 300 K, without spin–orbit coupling. The plasma frequency is Drude's, unscreened. All electrons are taken to have one mean free path λ, which isn't calculated. Correlations that make electrons heavier are left out.", "These are the figures of the magnetic order that is given, and can change much with that order.", "The remaining notes are on the crystal's structure and ground state.", "A non-collinear magnetic order, of which none was calculated, may be lower.", "r²SCAN can give a metal moments that are too large, or that the real one lacks, and can choose the wrong order."], "structure": {"cell": {"a": 4.647, "b": 5.975, "c": 6.058, "alpha": 84.24, "beta": 83.1, "gamma": 83.53}, "sites": [["Mn", "2i", 0.2559, 0.9145, 0.5824], ["Cu", "1a", 0, 0, 0], ["Zn", "1h", 0.5, 0.5, 0.5], ["Zn", "2i", 0.0117, 0.3229, 0.6693], ["Zn", "2i", 0.2416, 0.2496, 0.2469], ["Zn", "2i", 0.2521, 0.5892, 0.9155], ["Zn", "2i", 0.4903, 0.8374, 0.1649]], "relaxed_in": "r²SCAN", "starting_structure": "a calculated one from the Alexandria database"}, "values": {"plasma_frequency_eV": 3.94, "rms_fermi_velocity_1e5_m_per_s": 4.76, "resistivity_times_mean_free_path_1e-16_ohm_m2": 16.3, "lowest_plasma_frequency_eV": 3.49, "highest_plasma_frequency_eV": 4.51, "resistivity_times_mean_free_path_along_best_axis_1e-16_ohm_m2": 13.0, "resistivity_times_mean_free_path_along_worst_axis_1e-16_ohm_m2": 20.4}, "ground_state": {"method": "r²SCAN", "program": "dft", "energy_above_hull_meV_per_atom": 58, "magnetic_order": "antiferromagnetic"}, "notes_on_the_results": {"notes": ["The plasma frequency is 4.51 eV at 14° from [01−1], 3.76 at 12° from [011] and 3.49 at 14° from a, with a root mean square of 3.94. On their own k-mesh, these sums have 0.36 states per eV and atom at the Fermi level.", "The resistivity times λ is 13.0 × 10⁻¹⁶ Ω m² at 15° from [11−1], 17.3 at 13° from [011] and 20.4 at 15° from a, with a harmonic mean of 16.3."]}, "run_times": {"this_property": ["r²SCAN single point with band energies, 30 runs (24 atoms, 288 k-points, spin-polarised): from 94 s (bands at 122 k-points) to 3.6 min (bands at 436 k-points) on 16 vCPUs, summing to 79 min.", "BoltzTraP2, band interpolation and Boltzmann transport, 4 runs (24 atoms): from 4 s (18 bands, 122 irreducible k-points) to 35 s (20 bands, 2,620 irreducible k-points) on 4 vCPUs (Intel Xeon), summing to 51 s.", "BoltzTraP2, band interpolation and Boltzmann transport (24 atoms, 20 bands, 7,673 irreducible k-points): 2.3 min on 32 vCPUs (Intel Xeon).", "Together these used 22 vCPU-hours."]}}